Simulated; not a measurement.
{"formula": "BeO", "space_group": "P6_3mc", "property": "a dopant's or impurity's charge states, levels and formation energy", "of": {"defect": "Pt on Be's site"}, "series": ["Guests on Be's site in BeO (P6_3mc)", "Pt on Be's site in different crystals"], "results": {"r²SCAN": {"method": {"name": "r²SCAN supercell at one k-point, searched from several starting structures in PBEsol, corrected for its size, and set against HSE06's band edges, with the energies of the states that are stable or nearly so from a larger supercell of 224 atoms", "program": "VASP 6.6.1 for the supercells and the alignment of the band edges, and our DFT code for the host's permittivities, gap in HSE06 and competing phases, with our own scripts for the search, the relaxations and the size correction", "known_error": "As it's run here, against 33 measured levels of 4d and 5d metals on a site (21 in Si or Ge), this method was 0.18 eV off on average, or 14% of the gap (35% at worst), and mostly too high, where guessing mid-gap is 26% off. Any that it didn't find in the gap (5) count as at its edge. That passed our mark. The tests of the method as it's run here weren't blind: the calculation, and our rules for which values count, were refined after results on those cases had been seen, though nothing was fitted to them. Formation energies were checked only for 8 interstitial 3d metals in Si, and were 0.43 eV (16%) from measured ones on average, and mostly too low.", "formation_energies": "They are VASP's, all lowered by 0.11 eV, which is our DFT code's difference from it on single points at a charge of −1, each with its own elements. That is because VASP's PAW files here are lighter."}, "values": {"host_band_gap_in_HSE06_eV": 9.56, "stable_charges": [3, 2, 1, 0, -1, -2, -4], "further_charges_may_be_stable": true, "transition_levels": [{"charges": "+3/+2", "above_valence_band_eV": 0.31, "below_conduction_band_eV": 9.26}, {"charges": "+2/+1", "above_valence_band_eV": 1.83, "below_conduction_band_eV": 7.73}, {"charges": "+1/0", "above_valence_band_eV": 3.55, "below_conduction_band_eV": 6.02}, {"charges": "0/-1", "above_valence_band_eV": 4.77, "below_conduction_band_eV": 4.79}, {"charges": "-1/-2", "above_valence_band_eV": 5.89, "below_conduction_band_eV": 3.67}, {"charges": "-2/-4", "above_valence_band_eV": 8.29, "below_conduction_band_eV": 1.27}], "formation_energy_with_fermi_level_at_valence_band_top_eV": {"+3": 0.56, "+2": 0.86, "+1": 2.7, "0": 6.25, "-1": 11.02, "-2": 16.91, "-3": 25.68, "-4": 33.5}, "formation_energy_with_fermi_level_in_mid_gap_eV": 6.24, "growth_for_these_energies": {"favours_the_defect": "most", "chemical_potentials_from_elements_at_0_K_eV": {"Pt": 0.0, "Be": -4.85}, "in_equilibrium_with": ["O₂ gas at 1000 K and 1 bar", "elemental Pt"]}, "unpaired_electrons": {"+3": 1, "+2": null, "+1": 1, "0": null, "-1": 1, "-2": 0, "-4": 0}, "capture_of_a_carrier": {"charge_before": 0, "captures": "electron", "zero_phonon_line_eV": 4.79, "relaxation_energy_eV": 1.05, "mean_phonon_energy_meV": 106, "huang_rhys_factor": 9.9, "classical_barrier_to_nonradiative_capture_eV": 3.36, "emission_peak_if_radiative_eV": 3.75, "emission_width_at_300_K_eV": 0.8}}, "bader_charges": {"method": "Bader's partition of r²SCAN's density in our DFT code, on VASP's structures and spins, in units of e. They are usually much smaller than formal charges.", "by_the_cell's_charge": {"+3": {"guest": 1.68, "atom_that_it_replaces": 1.76, "nearest_neighbours": [{"element": "O", "count": 5, "mean_charge": -1.28, "in_the_perfect_crystal": -1.76}]}, "+2": {"guest": 1.46, "atom_that_it_replaces": 1.76, "nearest_neighbours": [{"element": "O", "count": 5, "mean_charge": -1.38, "in_the_perfect_crystal": -1.76}]}, "+1": {"guest": 1.16, "atom_that_it_replaces": 1.76, "nearest_neighbours": [{"element": "O", "count": 5, "mean_charge": -1.48, "in_the_perfect_crystal": -1.76}]}, "0": {"guest": 0.82, "atom_that_it_replaces": 1.76, "nearest_neighbours": [{"element": "O", "count": 4, "mean_charge": -1.54, "in_the_perfect_crystal": -1.76}]}, "−1": {"guest": 0.34, "atom_that_it_replaces": 1.76, "nearest_neighbours": [{"element": "O", "count": 4, "mean_charge": -1.62, "in_the_perfect_crystal": -1.76}]}, "−2": {"guest": -0.33, "atom_that_it_replaces": 1.76, "nearest_neighbours": [{"element": "Be", "count": 3, "mean_charge": 1.75, "in_the_perfect_crystal": 1.76}, {"element": "O", "count": 4, "mean_charge": -1.65, "in_the_perfect_crystal": -1.76}]}, "−4": {"guest": -1.62, "atom_that_it_replaces": 1.76, "nearest_neighbours": [{"element": "Be", "count": 5, "mean_charge": 1.74, "in_the_perfect_crystal": 1.76}, {"element": "O", "count": 4, "mean_charge": -1.72, "in_the_perfect_crystal": -1.76}]}}}, "second_code": {"method": "Our DFT code repeated the stable states in r²SCAN as single points on VASP's structures and spins, with its own PAW files and its own energies of the elements. It then searched each for a lower electronic state, with the spin free and the atoms held. The structures, the band edges, any change in a larger supercell and any hydrogen-like estimate are taken from the first calculation, so those aren't checked.", "levels_above_valence_band": {"(+3/+2)": {"VASP_eV": 0.31, "dft_eV": 0.34, "difference_as_percent_of_the_gap": 0.3}, "(+2/+1)": {"VASP_eV": 1.83, "dft_eV": 1.84, "difference_as_percent_of_the_gap": 0.1}, "(+1/0)": {"VASP_eV": 3.55, "dft_eV": 3.55, "difference_as_percent_of_the_gap": 0.1}, "(0/−1)": {"VASP_eV": 4.77, "dft_eV": 4.78, "difference_as_percent_of_the_gap": 0.1}, "(−1/−2)": {"VASP_eV": 5.89, "dft_eV": 5.9, "difference_as_percent_of_the_gap": 0.0}, "(−2/−4)": {"VASP_eV": 8.29, "dft_eV": 8.27, "difference_as_percent_of_the_gap": -0.2}}, "formation_energy_from_the_elements_in_mid_gap": {"VASP_eV": 11.2, "dft_eV": 11.09, "difference_as_percent": -1.0}, "search_by_charge": {"+3": "It found no state more than 0.05 eV lower.", "+2": "It found no state more than 0.05 eV lower.", "+1": "It found no state more than 0.05 eV lower.", "0": "It found no state more than 0.05 eV lower.", "−1": "It found no state more than 0.05 eV lower.", "−2": "It found no state more than 0.05 eV lower.", "−4": "It found no state more than 0.05 eV lower."}}, "g0w0": {"method": "Our DFT code ran G₀W₀ from r²SCAN, without spin–orbit coupling, on the host's own cell, with a k-mesh of 5×5×3, and on the defect's closed shells, with the supercell's 104 sites and one k-point. A closed shell's quasiparticle gives the level with the atoms held, and our own code corrects that for the cell's size, taking its charge as a point. VASP's energy of the relaxation that follows is added where an electron leaves, and subtracted where one arrives. A level that takes several electrons at once is the mean of its steps. These levels weren't converged in the cell's size or checked against measurements, and a d or f level can depend strongly on the functional from which G₀W₀ starts.", "host's_gap_eV": 11.27, "levels": {"(−1/−2)": {"r²SCAN's_level_as_percent_of_HSE06's_gap": 62, "G₀W₀'s_level_above_its_valence_band_eV": 6.65, "as_percent_of_its_gap": 59, "steps": [{"from_charge": -2, "to_charge": -1, "G₀W₀'s_level_with_the_atoms_held_eV": 5.43, "change_in_a_larger_supercell_eV": -0.03}]}, "(−2/−4)": {"r²SCAN's_level_as_percent_of_HSE06's_gap": 87, "G₀W₀'s_level_above_its_valence_band_eV": 9.26, "as_percent_of_its_gap": 82, "steps": [{"from_charge": -2, "to_charge": -3, "G₀W₀'s_level_with_the_atoms_held_eV": 12.14, "change_in_a_larger_supercell_eV": -0.26}, {"from_charge": -4, "to_charge": -3, "G₀W₀'s_level_with_the_atoms_held_eV": 7.46, "change_in_a_larger_supercell_eV": -0.1}]}}}}, "HSE06": {"method": {"name": "HSE06 supercell at one k-point, with the atoms relaxed from where r²SCAN left them after a search in PBEsol, and corrected for its size, with r²SCAN's changes of energy in a larger supercell of 224 atoms", "program": "Our DFT code, after the semilocal runs in VASP 6.6.1, with our own scripts for the search, the relaxations and the size correction", "known_error": "As it's run here, against 33 measured levels of 4d and 5d metals on a site (21 in Si or Ge), this method was 0.12 eV off on average, or 10% of the gap (32% at worst), and mostly too high, where guessing mid-gap is 26% off. Any that it didn't find in the gap (6) count as at its edge. That passed our mark. The tests of the method as it's run here weren't blind: the calculation, and our rules for which values count, were refined after results on those cases had been seen, though nothing was fitted to them."}, "values": {"host_band_gap_eV": 9.56, "stable_charges": [2, 1, 0, -1, -2, -4], "further_charges_may_be_stable": true, "transition_levels": [{"charges": "+2/+1", "above_valence_band_eV": 1.72, "below_conduction_band_eV": 7.84}, {"charges": "+1/0", "above_valence_band_eV": 3.36, "below_conduction_band_eV": 6.21}, {"charges": "0/-1", "above_valence_band_eV": 4.61, "below_conduction_band_eV": 4.95}, {"charges": "-1/-2", "above_valence_band_eV": 5.89, "below_conduction_band_eV": 3.68}, {"charges": "-2/-4", "above_valence_band_eV": 8.21, "below_conduction_band_eV": 1.36}], "capture_of_a_carrier": {"charge_before": 0, "captures": "electron", "zero_phonon_line_eV": 4.95, "relaxation_energy_eV": 1.95, "mean_phonon_energy_meV": 76, "huang_rhys_factor": 25.7, "classical_barrier_to_nonradiative_capture_eV": 1.16, "emission_peak_if_radiative_eV": 3.0, "emission_width_at_300_K_eV": 0.95}}, "second_code": {"method": "For a random sample, VASP repeated this study in HSE06 with its own PAW files, from the same structures of r²SCAN's, which it relaxed. It shares the host's gap, the step from the supercell's k-point to the valence-band top, the permittivity and r²SCAN's changes in a larger supercell. It tried only the spins that r²SCAN had, and made no search for a lower state.", "levels_above_valence_band": {"(+2/+1)": {"dft_eV": 1.73, "VASP_eV": 1.51, "difference_as_percent_of_the_gap": -2.2}, "(+1/0)": {"dft_eV": 3.36, "VASP_eV": 3.38, "difference_as_percent_of_the_gap": 0.3}, "(0/−1)": {"dft_eV": 4.61, "VASP_eV": 4.55, "difference_as_percent_of_the_gap": -0.6}, "(−1/−2)": {"dft_eV": 5.89, "VASP_eV": 5.91, "difference_as_percent_of_the_gap": 0.2}, "(−2/−4)": {"dft_eV": 8.21, "VASP_eV": 8.27, "difference_as_percent_of_the_gap": 0.6}}, "differences": "At a charge of +2 the state has 0 unpaired electrons in our DFT code, but 2 unpaired electrons in VASP. At a charge of 0 the state has 0 unpaired electrons in our DFT code, but 2 unpaired electrons in VASP.", "formation_energy_from_the_elements_in_mid_gap": {"dft_eV": 10.5, "VASP_eV": 10.58, "difference_as_percent": 0.8}}}, "DD-RSH-CAM": {"method": {"name": "DD-RSH-CAM supercell at one k-point, with the atoms relaxed from where r²SCAN left them after a search in PBEsol, and also from where the other hybrid did, and corrected for its size, with r²SCAN's changes of energy in a larger supercell of 224 atoms", "program": "Our DFT code, after the semilocal runs in VASP 6.6.1, with our own scripts for the search, the relaxations and the size correction", "known_error": "As it's run here, against 31 measured levels of 4d and 5d metals on a site (21 in Si or Ge), this method was 0.17 eV off on average, or 13% of the gap (32% at worst), and mostly too high, where guessing mid-gap is 25% off. Any that it didn't find in the gap (6) count as at its edge. That passed our mark. It gave no value for 2 more. The tests of the method as it's run here weren't blind: the calculation, and our rules for which values count, were refined after results on those cases had been seen, though nothing was fitted to them."}, "values": {"host_band_gap_eV": 11.66, "stable_charges": [3, 2, 1, 0, -1, -2, -4], "further_charges_may_be_stable": true, "transition_levels": [{"charges": "+3/+2", "above_valence_band_eV": 0.77, "below_conduction_band_eV": 10.89}, {"charges": "+2/+1", "above_valence_band_eV": 2.95, "below_conduction_band_eV": 8.72}, {"charges": "+1/0", "above_valence_band_eV": 4.62, "below_conduction_band_eV": 7.04}, {"charges": "0/-1", "above_valence_band_eV": 5.98, "below_conduction_band_eV": 5.69}, {"charges": "-1/-2", "above_valence_band_eV": 7.51, "below_conduction_band_eV": 4.15}, {"charges": "-2/-4", "above_valence_band_eV": 9.73, "below_conduction_band_eV": 1.94}], "capture_of_a_carrier": {"charge_before": -1, "captures": "hole", "zero_phonon_line_eV": 5.98, "relaxation_energy_eV": 1.1, "mean_phonon_energy_meV": 107, "huang_rhys_factor": 10.3, "classical_barrier_to_nonradiative_capture_eV": 5.42, "emission_peak_if_radiative_eV": 4.88, "emission_width_at_300_K_eV": 0.82}}, "second_code": {"method": "For a random sample, VASP repeated this study in DD-RSH-CAM with its own PAW files, from the same structures of r²SCAN's, which it relaxed. It shares the host's gap, the step from the supercell's k-point to the valence-band top, the permittivity and r²SCAN's changes in a larger supercell. It tried only the spins that r²SCAN had, and made no search for a lower state.", "levels_above_valence_band": {"(+3/+2)": {"dft_eV": 0.77, "VASP_eV": 0.85, "difference_as_percent_of_the_gap": 0.7}, "(+2/+1)": {"dft_eV": 2.95, "VASP_eV": 2.65, "difference_as_percent_of_the_gap": -2.5}, "(+1/0)": {"dft_eV": 4.62, "VASP_eV": 4.51, "difference_as_percent_of_the_gap": -0.9}, "(0/−1)": {"dft_eV": 5.98, "VASP_eV": 5.95, "difference_as_percent_of_the_gap": -0.2}, "(−1/−2)": {"dft_eV": 7.51, "VASP_eV": 7.5, "difference_as_percent_of_the_gap": -0.1}, "(−2/−4)": {"dft_eV": 9.73, "VASP_eV": 9.74, "difference_as_percent_of_the_gap": 0.1}}, "differences": "At a charge of +2 the state has 0 unpaired electrons in our DFT code, but 2 unpaired electrons in VASP."}}}, "formation_energy_from_the_elements_in_mid_gap": {"about": "The guest comes from its element at 0 K, and any atom that it replaces returns to its own, so no compound limits their chemical potentials. The Fermi level is in the middle of HSE06's gap, and each method has its own lowest charge there. The elements have r²SCAN's structures and magnetic orders in each method, but for weak moments and moves worth under 0.05 eV, and any change that r²SCAN found in a larger supercell is added in each. Unless it's noted otherwise, the r²SCAN and rev-vdW-DF2 values are VASP's, shifted by our DFT code's difference from it on single points in r²SCAN. The HSE06 value comes from the same code and supercells as its levels, with no dispersion forces. The rev-vdW-DF2 value comes from single points in VASP on r²SCAN's structures and spins, at each charge within 0.5 eV of the lowest in r²SCAN. HSE06's and rev-vdW-DF2's formation energies haven't been checked against measurements. HSE06's value rests on elemental Pt, and a hybrid is poorly suited to a metal with partly filled d bands.", "r²SCAN": {"program": "VASP, shifted towards our DFT code", "charge": -1, "energy_eV": 11.09}, "HSE06": {"program": "our DFT code", "charge": -1, "energy_eV": 10.5, "by_charge_with_fermi_level_at_valence_band_top_eV": {"+2": 5.59, "+1": 7.31, "0": 10.67, "−1": 15.28, "−2": 21.16, "−4": 37.58}}, "rev-vdW-DF2": {"program": "VASP, shifted towards our DFT code", "charge": -1, "energy_eV": 11.07}, "agreement": {"on_the_sign": "they agree", "spread_eV": 0.59, "spread_as_percent_of_the_mean_size": 5}}, "explaining_quantities": {"about": "These are for the first supercell, and the charges that came out stable, except those whose energy is only an estimate. Each functional relaxes from the last one's structure, and stops once it's predicted to gain under 8 meV more (16 in r²SCAN, after its first step), so distances may be a few hundredths of an Å off its own minimum, or still the last one's. One k-point can split bonds that should be equal, by as much as 6% for a soft centre in a narrow gap, and so a splitting of that size doesn't show a real distortion. A guest's move off its site may be false too. Orbitals are Kohn–Sham ones at the supercell's one k-point, which misses the band edges, and count from that functional's own valence-band top with no correction for the cell's charge, so they aren't transition levels. The nearest atoms needn't all be bonded.", "host_band_edges_on_r²SCAN's_structure_with_the_mean_potentials_aligned": {"r²SCAN": {"valence_band_top_eV": 0.0, "conduction_band_bottom_eV": 8.57}, "HSE06": {"valence_band_top_eV": -0.89, "conduction_band_bottom_eV": 8.67}}, "host_static_permittivity_in_r²SCAN_principal_values": [6.7, 6.7, 7.5], "r²SCAN": {"moments_and_shares": "within VASP's atomic spheres", "nearest_atoms_of_the_replaced_atom_Å": {"O": [1.64, 1.64, 1.64, 1.65]}, "by_charge": {"+3": {"nearest_atoms_Å": {"O": [1.89, 1.9, 1.9, 2.05]}, "guest_off_its_site_Å": 0.3, "largest_move_of_a_host_atom_Å": 0.41, "the_cell's_moment_μB": 1, "moment_on_the_guest_μB": 0.43, "highest_filled_orbital": {"eV": -0.12, "percent_on_the_guest": 32}, "lowest_empty_orbital": {"eV": 0.79, "percent_on_the_guest": 48}}, "+2": {"is_settled": false, "nearest_atoms_Å": {"O": [1.95, 1.96, 1.96, 1.97, 2.08]}, "guest_off_its_site_Å": 0.22, "largest_move_of_a_host_atom_Å": 0.43, "the_cell's_moment_μB": 2, "moment_on_the_guest_μB": 1.03, "highest_filled_orbital": {"eV": 0.57, "percent_on_the_guest": 46}, "lowest_empty_orbital": {"eV": 1.85, "percent_on_the_guest": 57}}, "+1": {"nearest_atoms_Å": {"O": [1.97, 2.01, 2.08, 2.1]}, "guest_off_its_site_Å": 0.32, "largest_move_of_a_host_atom_Å": 0.49, "the_cell's_moment_μB": 1, "moment_on_the_guest_μB": 0.58, "highest_filled_orbital": {"eV": 1.7, "percent_on_the_guest": 60}, "lowest_empty_orbital": {"eV": 3.01, "percent_on_the_guest": 64}}, "0": {"is_settled": false, "nearest_atoms_Å": {"O": [2.04, 2.06, 2.07]}, "guest_off_its_site_Å": 0.19, "largest_move_of_a_host_atom_Å": 0.5, "the_cell's_moment_μB": 2, "moment_on_the_guest_μB": 1.28, "highest_filled_orbital": {"eV": 2.59, "percent_on_the_guest": 67}, "lowest_empty_orbital": {"eV": 3.65, "percent_on_the_guest": 71}}, "-1": {"nearest_atoms_Å": {"O": [2.08, 2.09, 2.11, 2.6]}, "guest_off_its_site_Å": 0.1, "largest_move_of_a_host_atom_Å": 0.51, "the_cell's_moment_μB": 1, "moment_on_the_guest_μB": 0.72, "highest_filled_orbital": {"eV": 3.8, "percent_on_the_guest": 75}, "lowest_empty_orbital": {"eV": 4.79, "percent_on_the_guest": 76}}, "-2": {"nearest_atoms_Å": {"O": [2.0, 2.32, 2.32], "Be": [2.21, 2.33, 2.33]}, "guest_off_its_site_Å": 0.46, "largest_move_of_a_host_atom_Å": 0.6, "the_cell's_moment_μB": 0, "highest_filled_orbital": {"eV": 3.94, "percent_on_the_guest": 64}, "lowest_empty_orbital": {"eV": 8.28, "percent_on_the_guest": 45}}, "-4": {"nearest_atoms_Å": {"Be": [2.18, 2.54, 2.6, 2.64], "O": [2.22, 2.23, 2.24, 2.49]}, "guest_off_its_site_Å": 0.11, "largest_move_of_a_host_atom_Å": 0.94, "the_cell's_moment_μB": 0, "highest_filled_orbital": {"eV": 4.61, "percent_on_the_guest": 36}, "lowest_empty_orbital": {"eV": 9.02, "percent_on_the_guest": 23}}}}, "HSE06": {"moments_and_shares": "Hirshfeld's and Voronoi's, in our DFT code", "nearest_atoms_of_the_replaced_atom_Å": {"O": [1.64, 1.64, 1.64, 1.65]}, "by_charge": {"+2": {"nearest_atoms_Å": {"O": [1.91, 1.92, 2.02, 2.02]}, "guest_off_its_site_Å": 0.51, "largest_move_of_a_host_atom_Å": 0.6, "the_cell's_moment_μB": 0, "highest_filled_orbital": {"eV": 0.53, "percent_on_the_guest": 35}, "lowest_empty_orbital": {"eV": 4.51, "percent_on_the_guest": 49}}, "+1": {"nearest_atoms_Å": {"O": [1.96, 1.97, 2.0, 2.05, 2.07]}, "guest_off_its_site_Å": 0.31, "largest_move_of_a_host_atom_Å": 0.47, "the_cell's_moment_μB": 1, "moment_on_the_guest_μB": 0.58, "highest_filled_orbital": {"eV": 1.66, "percent_on_the_guest": 50}, "lowest_empty_orbital": {"eV": 4.29, "percent_on_the_guest": 55}}, "0": {"nearest_atoms_Å": {"O": [2.07, 2.07, 2.08, 2.11]}, "guest_off_its_site_Å": 0.25, "largest_move_of_a_host_atom_Å": 0.5, "the_cell's_moment_μB": 0, "highest_filled_orbital": {"eV": 2.95, "percent_on_the_guest": 57}, "lowest_empty_orbital": {"eV": 5.98, "percent_on_the_guest": 56}}, "-1": {"nearest_atoms_Å": {"O": [2.07, 2.09, 2.1, 2.14]}, "guest_off_its_site_Å": 0.09, "largest_move_of_a_host_atom_Å": 0.5, "the_cell's_moment_μB": 1, "moment_on_the_guest_μB": 0.72, "highest_filled_orbital": {"eV": 3.77, "percent_on_the_guest": 62}, "lowest_empty_orbital": {"eV": 6.24, "percent_on_the_guest": 64}}, "-2": {"nearest_atoms_Å": {"O": [2.31, 2.31], "Be": [2.2, 2.33, 2.33]}, "guest_off_its_site_Å": 0.46, "largest_move_of_a_host_atom_Å": 0.59, "the_cell's_moment_μB": 0, "highest_filled_orbital": {"eV": 4.24, "percent_on_the_guest": 49}, "lowest_empty_orbital": {"eV": 9.6, "percent_on_the_guest": 27}}, "-4": {"nearest_atoms_Å": {"Be": [2.18, 2.55, 2.61, 2.65, 2.71], "O": [2.21, 2.21, 2.22, 2.51]}, "guest_off_its_site_Å": 0.09, "largest_move_of_a_host_atom_Å": 0.94, "the_cell's_moment_μB": 0, "highest_filled_orbital": {"eV": 5.06, "percent_on_the_guest": 22}, "lowest_empty_orbital": {"eV": 10.01, "percent_on_the_guest": 10}}}}, "DD-RSH-CAM": {"moments_and_shares": "Hirshfeld's and Voronoi's, in our DFT code", "nearest_atoms_of_the_replaced_atom_Å": {"O": [1.64, 1.64, 1.64, 1.65]}, "by_charge": {"+3": {"nearest_atoms_Å": {"O": [1.85, 1.86, 1.86, 1.95]}, "guest_off_its_site_Å": 0.28, "largest_move_of_a_host_atom_Å": 0.47, "the_cell's_moment_μB": 1, "moment_on_the_guest_μB": 0.45, "highest_filled_orbital": {"eV": -0.25, "percent_on_the_guest": 18}, "lowest_empty_orbital": {"eV": 4.26, "percent_on_the_guest": 44}}, "+2": {"nearest_atoms_Å": {"O": [1.91, 1.91, 1.97, 2.02, 2.11]}, "guest_off_its_site_Å": 0.5, "largest_move_of_a_host_atom_Å": 0.65, "the_cell's_moment_μB": 0, "highest_filled_orbital": {"eV": 0.47, "percent_on_the_guest": 31}, "lowest_empty_orbital": {"eV": 7.12, "percent_on_the_guest": 50}}, "+1": {"nearest_atoms_Å": {"O": [1.96, 1.97, 2.01, 2.05]}, "guest_off_its_site_Å": 0.29, "largest_move_of_a_host_atom_Å": 0.47, "the_cell's_moment_μB": 1, "moment_on_the_guest_μB": 0.63, "highest_filled_orbital": {"eV": 1.71, "percent_on_the_guest": 47}, "lowest_empty_orbital": {"eV": 6.8, "percent_on_the_guest": 57}}, "0": {"nearest_atoms_Å": {"O": [2.05, 2.06, 2.53]}, "guest_off_its_site_Å": 0.17, "largest_move_of_a_host_atom_Å": 0.48, "the_cell's_moment_μB": 2, "moment_on_the_guest_μB": 1.39, "highest_filled_orbital": {"eV": 2.67, "percent_on_the_guest": 54}, "lowest_empty_orbital": {"eV": 7.55, "percent_on_the_guest": 63}}, "-1": {"nearest_atoms_Å": {"O": [2.07, 2.09, 2.1, 2.14]}, "guest_off_its_site_Å": 0.08, "largest_move_of_a_host_atom_Å": 0.5, "the_cell's_moment_μB": 1, "moment_on_the_guest_μB": 0.76, "highest_filled_orbital": {"eV": 4.02, "percent_on_the_guest": 63}, "lowest_empty_orbital": {"eV": 8.99, "percent_on_the_guest": 64}}, "-2": {"nearest_atoms_Å": {"O": [2.33, 2.33], "Be": [2.19, 2.34, 2.34]}, "guest_off_its_site_Å": 0.48, "largest_move_of_a_host_atom_Å": 0.59, "the_cell's_moment_μB": 0, "highest_filled_orbital": {"eV": 4.73, "percent_on_the_guest": 52}, "lowest_empty_orbital": {"eV": 11.95, "percent_on_the_guest": 21}}, "-4": {"nearest_atoms_Å": {"Be": [2.57, 2.63, 2.66], "O": [2.2, 2.21, 2.22, 2.51]}, "guest_off_its_site_Å": 0.08, "largest_move_of_a_host_atom_Å": 0.93, "the_cell's_moment_μB": 0, "highest_filled_orbital": {"eV": 5.78, "percent_on_the_guest": 23}, "lowest_empty_orbital": {"eV": 12.2, "percent_on_the_guest": 8}}}}}, "structure": {"host": {"relaxed_in": "r²SCAN", "relaxed_by": "our DFT code", "cell": {"a": 2.691, "c": 4.371}, "sites": [["Be", "2b", "1/3", "2/3", 0], ["O", "2b", "1/3", "2/3", 0.3777]], "starting_structure": "a measured one from the Crystallography Open Database"}, "defect_in_r²SCAN": {"supercell_vectors_Å": [[6.727, 6.991, 0.0], [-2.691, 9.321, 0.0], [4.036, 2.33, 8.741]], "the_16_nearest_atoms_from_the_guest_by_charge_Å": {"+3": [["O", -1.51, -1.09, -0.33], ["O", 0.21, 1.86, -0.32], ["O", 1.64, -0.92, -0.29], ["O", 0.1, -0.04, 1.98], ["O", 0.08, -0.03, -2.05], ["Be", -1.37, -0.93, -2.05], ["Be", 0.14, 1.66, -2.04], ["Be", 1.55, -0.88, -2.03], ["Be", -2.73, -0.05, 0.33], ["Be", -1.29, 2.41, 0.33], ["O", -2.48, 1.45, -0.26], ["Be", -1.27, -2.57, 0.33], ["Be", 1.61, 2.41, 0.33], ["Be", 1.47, -2.52, 0.33], ["Be", -1.29, -0.87, 2.5], ["Be", 0.12, 1.57, 2.5]], "+2, not settled": [["O", -1.66, -0.95, -0.37], ["O", 1.67, -0.96, -0.37], ["O", 0.01, 1.93, -0.37], ["O", 0.01, 0.01, 1.97], ["O", 0.0, 0.01, -2.08], ["Be", -1.47, -0.85, -2.03], ["Be", 1.48, -0.85, -2.03], ["Be", 0.01, 1.71, -2.03], ["Be", -2.82, 0.03, 0.25], ["Be", -1.41, -2.45, 0.25], ["Be", 1.4, -2.45, 0.26], ["Be", 1.44, 2.44, 0.25], ["Be", -1.41, 2.46, 0.26], ["Be", 2.84, 0.0, 0.25], ["Be", -1.39, -0.8, 2.45], ["Be", 1.4, -0.81, 2.45]], "+1": [["O", 0.26, 1.93, -0.33], ["O", -1.56, -1.19, -0.33], ["O", 0.11, -0.07, 2.0], ["O", 1.77, -1.03, -0.33], ["O", 0.1, -0.07, -2.1], ["Be", 0.18, 1.64, -1.96], ["Be", -1.34, -0.98, -1.96], ["Be", -2.65, -0.12, 0.28], ["Be", -1.2, 2.37, 0.28], ["Be", 1.59, -0.93, -1.94], ["O", -2.47, 1.44, -0.27], ["Be", 1.61, 2.37, 0.29], ["Be", -1.26, -2.58, 0.29], ["Be", -1.24, -0.89, 2.48], ["Be", 0.15, 1.52, 2.48], ["Be", 1.52, -2.5, 0.27]], "0, not settled": [["O", -1.6, -1.14, -0.52], ["O", 0.18, 1.96, -0.53], ["O", 1.73, -1.01, -0.5], ["O", 0.13, -0.07, 2.07], ["O", 0.12, -0.07, -2.54], ["Be", -1.31, -0.92, -2.11], ["Be", 0.14, 1.6, -2.11], ["Be", -2.66, -0.1, 0.12], ["Be", -1.23, 2.38, 0.12], ["Be", 1.53, -0.89, -2.11], ["Be", -1.24, -0.87, 2.37], ["Be", 0.13, 1.51, 2.37], ["Be", 1.54, 2.36, 0.13], ["Be", -1.29, -2.51, 0.14], ["Be", 1.49, -2.45, 0.13], ["Be", 2.87, -0.09, 0.13]], "-1": [["O", -0.04, -0.04, 2.08], ["O", -0.05, 2.0, -0.6], ["O", 1.72, -1.07, -0.61], ["O", -1.79, -1.05, -0.59], ["O", -0.04, -0.04, -2.6], ["Be", -0.04, 1.61, -2.14], ["Be", 1.32, 2.33, 0.07], ["Be", 1.39, -0.87, -2.14], ["Be", 2.7, -0.07, 0.07], ["Be", -1.46, -0.86, -2.13], ["Be", -1.4, 2.36, 0.07], ["Be", 1.34, -2.42, 0.07], ["Be", -2.78, -0.05, 0.07], ["Be", -0.04, 1.54, 2.32], ["Be", 1.32, -0.83, 2.32], ["Be", -1.44, -2.41, 0.07]], "-2": [["O", 1.42, -0.83, -1.12], ["O", -0.5, 0.29, 1.91], ["Be", 0.99, -0.58, 1.88], ["O", -0.38, 2.1, -0.9], ["O", -2.01, -0.73, -0.9], ["Be", 2.31, 0.19, -0.22], ["Be", 0.98, -2.1, -0.22], ["Be", 0.98, 2.5, -0.24], ["Be", -1.7, -2.1, -0.24], ["Be", -0.37, 1.81, 2.04], ["Be", -1.76, -0.59, 2.04], ["Be", 1.05, -0.61, -2.57], ["O", 1.04, -2.23, 1.48], ["O", 2.45, 0.2, 1.48], ["O", -0.35, 0.2, -2.97], ["Be", -0.35, 1.79, -2.42]], "-4": [["Be", 1.14, -0.68, 1.71], ["Be", -0.04, 1.37, 1.68], ["Be", -1.21, -0.66, 1.68], ["O", -1.8, -0.99, -0.85], ["O", -0.08, 2.05, -0.89], ["O", 1.74, -1.03, -0.95], ["O", -0.05, 0.02, 2.49], ["Be", 2.54, 0.02, -0.1], ["Be", 1.26, -2.27, -0.12], ["Be", 1.28, 2.31, -0.13], ["Be", -1.41, -2.31, -0.13], ["Be", -1.39, 2.35, -0.12], ["Be", -2.75, 0.01, -0.13], ["Be", -1.44, -0.79, -2.32], ["O", -0.04, 0.01, -2.86], ["Be", -0.04, 1.63, -2.36]]}}}, "notes": {"on all the methods": ["Charges from +3 to −4 were calculated, in a supercell of 104 atoms whose images lie 9.7 Å apart. There, at one mean-value k-point, away from Γ, VASP relaxed 118 defect structures with PBEsol, and then, with r²SCAN, the best at each charge that the defect held. A relaxation stops, often at its first step in the second functional, once it is predicted to gain under 4 meV more in the first or 8 meV in the second (16 after its first step), and that gain is counted. One that runs out of steps may have up to 50 meV left. The size correction (after Kumagai and Oba) uses a static permittivity of 6.7 to 7.5 by axis. Of the structures in PBEsol, 68 began from random distortions, at charges of +3, +2, +1, 0, −1, −2 and −4, and one of these came to no usable end. Where PBEsol left other forms near the best there, the lowest few were relaxed in r²SCAN too. Last, twelve in PBEsol began from the best structure of a nearby charge. That stage found no clearly lower state that is counted. Since the first supercell's size can decide between close structures, one more of them, at a charge of −1, was relaxed in r²SCAN in a larger one too. No clearly lower state came of that.", "Only the nearest neighbours are listed, so longer bonds may be left out.", "Every value leaves out spin–orbit coupling, which in r²SCAN hardly changes the host's gap. It is strong in the 5d shell of Pt, so any level or spin that involves that shell is less sure.", "The host was relaxed with its symmetry kept. On a coarser k-mesh that both codes took, VASP's gap with the supercell's PAW files differs from our DFT code's in HSE06 by +0.000 eV (+0.0%), and in DD-RSH-CAM by −0.006 eV (−0.1%).", "DD-RSH-CAM's share of exact exchange comes from the electronic permittivity in r²SCAN, and wasn't made self-consistent. Fitted to the screening in the random-phase approximation on r²SCAN's bands, its inverse range is 1.55 Å⁻¹.", "The search can still miss a lower structure. In 91 settled defects of a random sample, twelve further random starting structures at each charge that they held lowered the least energy at some Fermi level by over 0.1 eV in 11, in r²SCAN's first supercell. The median of those falls was 0.4 eV (17% of the gap), and the largest 1.9 eV. Counting unstable charges too, 27 of 424 states fell by over 0.1 eV. This record's values include no such further random structures.", "To scale any error here, 0.1 eV is 1% of this crystal's gap in HSE06. The tests and other runs of ours that the methods' notes cite mostly used earlier builds of the programs."], "on r²SCAN": ["Aligned by the mean electrostatic potential, HSE06's valence-band top lies 0.89 eV below r²SCAN's, and its conduction-band bottom 0.10 eV above r²SCAN's, whose gap is 8.57 eV with the supercell's settings. Unless it is said below, a deep level stays put while those edges move, so its depth changes by that edge's shift.", "With r²SCAN, VASP also relaxed the states that are stable or nearly so in a larger supercell, of 224 atoms whose images lie 12.5 Å apart, and corrected them likewise. That changed their energies by −0.30 eV at +3, −0.14 eV at +2, −0.12 eV at +1, −0.13 eV at 0, −0.21 eV at −1, −0.23 eV at −2, −0.50 eV at −3 and −0.60 eV at −4. The results include those changes, while the structures and the relaxation that follows a capture are the first cell's. Any other charge takes the change of the nearest one that was repeated. Counting from the valence-band top, the first cell alone gave (+3/+2) at 0.14 eV; (+2/+1) at 1.82 eV; (+1/0) at 3.56 eV; (0/−1) at 4.85 eV; (−1/−2) at 5.92 eV; (−2/−4) at 8.48 eV. A still larger cell might move (+3/+2), (−2/−4) and the formation energy by up to as much again, either way.", "The level (−2/−4) takes more than one electron at once (negative U), and there the charge −3 lies 0.47 eV higher.", "At a charge of +2, with two unpaired electrons and 55% of the atoms' spin on one Pt, it has 5 O at 1.95 to 2.08 Å, where Be had 4 O at 1.64 Å. At a charge of +1, with one unpaired electron and 61% of the atoms' spin on one Pt, it has 5 O at 1.97 to 2.10 Å, where Be had 4 O at 1.64 Å, and lies 0.3 Å off the site. At a charge of +3, with one unpaired electron and 45% of the atoms' spin on one Pt, it has 5 O at 1.89 to 2.05 Å, where Be had 4 O at 1.64 Å, and lies 0.3 Å off the site.", "At a charge of 0 the defect can capture an electron from the conduction-band bottom, which frees 4.79 eV. The atoms then move, by 2.5 amu^½ Å in mass-weighted distance, and give 1.05 eV to phonons, so the emission peaks at 3.75 eV. Of that relaxation, 0.42 eV is the correction for the cell's size, mostly for the ions' polarisation beyond it. The motion and its forces are only those within the cell. By the forces that set off that motion, the phonons' mean energy is 106 meV, and so the Huang–Rhys factor is 9.9. That makes the band 0.78 eV wide at half its height in the cold, and 0.80 eV at 300 K. The two states' parabolas cross 3.4 eV up, which is the classical barrier to capture without light. Any error in HSE06's gap passes into these energies. Stiff modes rule the phonons' mean energy, so the Huang–Rhys factor is a lower bound. This isn't the light of a transition within Pt's own d or f shells, which wasn't calculated. In our tests of an earlier version of this method in GaN, emission peaks were 0.15 to 0.9 eV too low, or 4 to 26% of its gap.", "At a charge of +2 at least one starting structure didn't settle, or moved atoms too far out for this cell, and is left out. Where Pt has a partly filled d or f shell, its levels are less sure, since r²SCAN misplaces such a shell. The spin isn't settled, since in the first supercell, with no unpaired electrons the charge of +2 lies only about 0.11 eV higher than with two; and with no unpaired electrons the charge of 0 lies only about 0.08 eV higher than with two. The search stops at a charge of +3, though the defect may have more electrons to lose. So a level may be missing, and the formation energy too high where the Fermi level is low. Runs beyond it were made, but some didn't settle or moved atoms too far out for this cell.", "O₂ is taken as no richer than at 1000 K and 1 bar, and all else is at 0 K. With the Fermi level less than 1.19 eV below the conduction-band bottom its energy is below zero, so it would form until it had pushed the Fermi level back.", "The supercell's shape and volume were held, and the strain around this Pt reaches its images, so the formation energies may be too high or too low.", "The size correction reaches 3.4 eV in the first supercell, so the energy at a charge of +3, +2, −3 and −4 is less sure. The level (+3/+2) lies inside r²SCAN's own valence band, and would leave the gap if it moved with that edge to HSE06's. By this method, the last hole at a charge of +3 is bound hardly more deeply, if at all, than one that traps itself in the perfect crystal, which gains 0.62 eV with its self-interaction avoided. So it may belong or pass to the host, and that charge may not be stable. Its structure at a charge of −2 and −4 isn't described here, and may differ by bonds that are broken or made. HSE06 often makes so wide a gap too narrow, by a few tenths of an eV or, in the widest, by over 2 eV, so levels may lie further from one edge or both than is given, and one just inside the true gap may be missed. The edges' error also passes into the formation energies of charged states, and of those with a shallow or localised carrier.", "The chemical potentials rest on energies at 0 K in r²SCAN, by our DFT code, of the elements, the host and any competing phases, each relaxed within its symmetry and searched for lower magnetic states in small cells. Those phases were picked from lists of known and predicted crystals by earlier calculations and learned potentials' estimates, so one may have been missed. Unmeasured cells that seem to be only the host with a little of the guest weren't counted."], "on HSE06": ["In HSE06 the two codes differ on the level (+2/+1) by 0.21 eV, or 2% of the gap.", "Our DFT code then relaxed the perfect cell and ten of the defect's structures in HSE06, on the same lattice. The perfect cell's atoms hardly moved. The valence-band top and the gap of 9.56 eV are HSE06's by our DFT code for the crystal's own cell, whose atoms were relaxed likewise, but on a k-mesh and with its symmetry kept. That hardly changed the gap.", "At each structure's end our DFT code searched for a lower electronic state, with the net spin free. The atoms were held in that search, so it can miss a state that is lower only once they have moved. For the states that count it found none more than 0.03 eV lower.", "With r²SCAN, VASP also relaxed the states that are stable or nearly so in a larger supercell, of 224 atoms whose images lie 12.5 Å apart, and corrected them likewise. That changed their energies by −0.30 eV at +3, −0.14 eV at +2, −0.12 eV at +1, −0.13 eV at 0, −0.21 eV at −1, −0.23 eV at −2, −0.50 eV at −3 and −0.60 eV at −4. HSE06 wasn't run in that cell, and its energies at those charges are given the same changes. A still larger cell might move a level by up to as much again, either way. Any other charge takes the change of the nearest one that was repeated.", "As the Fermi level rises through the gap, the defect's charge goes from +2 to +1, then 0, then −1, then −2, then −4. (+2/+1) lies 1.72 eV above the valence-band top and 7.84 eV below the conduction-band bottom. (+1/0) lies 3.36 eV above the valence-band top and 6.21 eV below the conduction-band bottom. (0/−1) lies 4.61 eV above the valence-band top and 4.95 eV below the conduction-band bottom. (−1/−2) lies 5.89 eV above the valence-band top and 3.68 eV below the conduction-band bottom. (−2/−4) lies 8.21 eV above the valence-band top and 1.36 eV below the conduction-band bottom. It takes more than one electron at once (negative U), and there the charge −3 lies 0.52 eV higher.", "Counting from the valence-band top, the study from r²SCAN's energies, in the same gap, has (+3/+2) at 0.31 eV; (+2/+1) at 1.83 eV; (+1/0) at 3.55 eV; (0/−1) at 4.77 eV; (−1/−2) at 5.89 eV; (−2/−4) at 8.29 eV.", "At a charge of +1, with one unpaired electron and 58% of the atoms' spin on one Pt, it has 5 O at 1.96 to 2.07 Å, where Be had 4 O at 1.64 Å, and lies 0.3 Å off the site. At a charge of −1, with one unpaired electron and 72% of the atoms' spin on one Pt, it has 4 O at 2.07 to 2.14 Å, where Be had 4 O at 1.64 Å.", "The defect's own relaxation in HSE06 gained 0.05 eV at +3, 0.13 eV at +2, 0.04 eV at +1, 0.07 eV at 0, 0.02 eV at −1, 0.01 eV at −2, 0.03 eV at −3 and 0.02 eV at −4.", "At a charge of 0 the defect can capture an electron from the conduction-band bottom, which frees 4.95 eV. The atoms then move, by 3.1 amu^½ Å in mass-weighted distance, and give 1.95 eV to phonons, so the emission peaks at 3.00 eV. Of that relaxation, 0.48 eV is the correction for the cell's size, mostly for the ions' polarisation beyond it. The motion and its forces are only those within the cell. By the forces that set off that motion, the phonons' mean energy is 76 meV, and so the Huang–Rhys factor is 26. That makes the band 0.91 eV wide at half its height in the cold, and 0.95 eV at 300 K. The two states' parabolas cross 1.2 eV up, which is the classical barrier to capture without light. Any error in HSE06's gap passes into these energies. Stiff modes rule the phonons' mean energy, so the Huang–Rhys factor is a lower bound. This isn't the light of a transition within Pt's own d or f shells, which wasn't calculated. This hybrid's light, as it's calculated here, wasn't checked against measurement.", "At a charge of +2 at least one starting structure didn't settle, or moved atoms too far out for this cell, and is left out. Where Pt has a partly filled d or f shell, its levels are less sure, since its starting structures and spins come from semilocal functionals, and a hybrid too can misplace such a shell. The search stops at a charge of +3, though the defect may have more electrons to lose. So a level may be missing where the Fermi level is low. Runs beyond it were made, but some didn't settle or moved atoms too far out for this cell.", "HSE06 often makes so wide a gap too narrow, by a few tenths of an eV or, in the widest, by over 2 eV, so levels may lie further from one edge or both than is given, and one just inside the true gap may be missed."], "on DD-RSH-CAM": ["In DD-RSH-CAM the two codes differ on the level (+2/+1) by 0.29 eV, or 3% of the gap.", "Our DFT code then relaxed the perfect cell and eleven of the defect's structures in DD-RSH-CAM, on the same lattice. The perfect cell's atoms hardly moved. The valence-band top and the gap of 11.66 eV are DD-RSH-CAM's by our DFT code for the crystal's own cell, whose atoms were relaxed likewise, but on a k-mesh and with its symmetry kept. That narrowed the gap by 0.01 eV. DD-RSH-CAM's share of exact exchange falls from 100% at short range to 34% at long range, which is the inverse of the crystal's electronic permittivity, and is half way between at 0.3 Å.", "At each structure's end our DFT code searched for a lower electronic state, with the net spin free. The atoms were held in that search, so it can miss a state that is lower only once they have moved. For the states that count it found none more than 0.03 eV lower.", "At a charge of 0 the defect was also relaxed from the structure and spin that it has in HSE06, which gave no clearly lower state that it holds tightly.", "With r²SCAN, VASP also relaxed the states that are stable or nearly so in a larger supercell, of 224 atoms whose images lie 12.5 Å apart, and corrected them likewise. That changed their energies by −0.30 eV at +3, −0.14 eV at +2, −0.12 eV at +1, −0.13 eV at 0, −0.21 eV at −1, −0.23 eV at −2, −0.50 eV at −3 and −0.60 eV at −4. DD-RSH-CAM wasn't run in that cell, and its energies at those charges are given the same changes. A still larger cell might move a level by up to as much again, either way. Any other charge takes the change of the nearest one that was repeated.", "As the Fermi level rises through the gap, the defect's charge goes from +3 to +2, then +1, then 0, then −1, then −2, then −4. (+3/+2) lies 0.77 eV above the valence-band top and 10.89 eV below the conduction-band bottom. (+2/+1) lies 2.95 eV above the valence-band top and 8.72 eV below the conduction-band bottom. (+1/0) lies 4.62 eV above the valence-band top and 7.04 eV below the conduction-band bottom. (0/−1) lies 5.98 eV above the valence-band top and 5.69 eV below the conduction-band bottom. (−1/−2) lies 7.51 eV above the valence-band top and 4.15 eV below the conduction-band bottom. (−2/−4) lies 9.73 eV above the valence-band top and 1.94 eV below the conduction-band bottom. It takes more than one electron at once (negative U), and there the charge −3 lies 0.51 eV higher.", "Counting from the valence-band top, the study from r²SCAN's energies, in HSE06's gap of 9.6 eV, has (+3/+2) at 0.31 eV; (+2/+1) at 1.83 eV; (+1/0) at 3.55 eV; (0/−1) at 4.77 eV; (−1/−2) at 5.89 eV; (−2/−4) at 8.29 eV. That puts (+3/+2) 9.26 eV, (+2/+1) 7.73 eV, (+1/0) 6.02 eV, (0/−1) 4.79 eV, (−1/−2) 3.67 eV and (−2/−4) 1.27 eV below HSE06's conduction-band bottom.", "At a charge of +2, it has 6 O at 1.91 to 2.11 Å, where Be had 4 O at 1.64 Å, and lies 0.5 Å off the site. At a charge of +1, with one unpaired electron and 62% of the atoms' spin on one Pt, it has 5 O at 1.96 to 2.05 Å, where Be had 4 O at 1.64 Å, and lies 0.3 Å off the site. At a charge of −1, with one unpaired electron and 76% of the atoms' spin on one Pt, it has 4 O at 2.07 to 2.14 Å, where Be had 4 O at 1.64 Å.", "The defect's own relaxation in DD-RSH-CAM gained 0.15 eV at +3, 0.31 eV at +2, 0.12 eV at +1, 0.02 eV at 0, 0.02 eV at −1, 0.02 eV at −2, 0.09 eV at −3 and 0.05 eV at −4.", "At a charge of −1 the defect can capture a hole from the valence-band top, which frees 5.98 eV. The atoms then move, by 1.6 amu^½ Å in mass-weighted distance, and give 1.10 eV to phonons, so the emission peaks at 4.88 eV. Of that relaxation, 0.44 eV is the correction for the cell's size, mostly for the ions' polarisation beyond it. The motion and its forces are only those within the cell. By the forces that set off that motion, the phonons' mean energy is 107 meV, and so the Huang–Rhys factor is 10. That makes the band 0.81 eV wide at half its height in the cold, and 0.82 eV at 300 K. The two states' parabolas cross 5.4 eV up, which is the classical barrier to capture without light. Any error in DD-RSH-CAM's gap passes into these energies. Stiff modes rule the phonons' mean energy, so the Huang–Rhys factor is a lower bound. This isn't the light of a transition within Pt's own d or f shells, which wasn't calculated. This hybrid's light, as it's calculated here, wasn't checked against measurement.", "At a charge of +2 at least one starting structure didn't settle, or moved atoms too far out for this cell, and is left out. Where Pt has a partly filled d or f shell, its levels are less sure, since its starting structures and spins come from semilocal functionals, and a hybrid too can misplace such a shell. The search stops at a charge of +3, though the defect may have more electrons to lose. So a level may be missing where the Fermi level is low. Runs beyond it were made, but some didn't settle or moved atoms too far out for this cell.", "In the study in r²SCAN, the last hole at a charge of +3 is bound hardly more deeply, if at all, than one that traps itself in the perfect crystal, which gains 0.62 eV with its self-interaction avoided. So it may belong or pass to the host, and that charge may not be stable. In our tests on oxides of Zn, Cd or main-group metals, DD-RSH-CAM's gap was usually wider than the measured one, in nine of them by 0.7 eV on average. So this gap may be too wide, and levels may lie nearer one edge or both than is given."]}, "run_times": ["HSE06 single point, with a search for lower states, in our DFT code, 2 runs (104 atoms): 123 to 284 s each on 8 vCPUs (AMD EPYC, Intel Xeon).", "HSE06 relaxation, with a search for lower states, in our DFT code, 11 runs (104 atoms): 61 to 2,598 s each on 8 vCPUs (AMD EPYC, Intel Xeon).", "HSE06 band edges of the host in our DFT code, 2 runs (4 atoms): 5 to 6 s each on 16 vCPUs (AMD EPYC).", "HSE06 relaxation of the host's own cell in our DFT code (4 atoms): 7 s on 8 vCPUs (AMD EPYC).", "DD-RSH-CAM single point, with a search for lower states, in our DFT code, 2 runs (104 atoms): 230 to 2,368 s each on 8 vCPUs (AMD EPYC, Intel Xeon).", "DD-RSH-CAM relaxation, with a search for lower states, in our DFT code, 13 runs (104 atoms): 119 to 5,650 s each on 8 vCPUs (AMD EPYC, Intel Xeon).", "DD-RSH-CAM band edges of the host in our DFT code (4 atoms): 6 s on 16 vCPUs (AMD EPYC).", "DD-RSH-CAM relaxation of the host's own cell in our DFT code (4 atoms): 14 s on 8 vCPUs (AMD EPYC).", "DD-RSH-CAM band edges of the host in our DFT code (4 atoms): 28 s on 8 vCPUs (Intel Xeon).", "HSE06 single point of a reference in our DFT code, 2 runs (1 to 2 atoms): 10 to 17 s each on 8 vCPUs (AMD EPYC).", "r²SCAN single point, with a search for lower states, in our DFT code, 8 runs (104 atoms): 40 to 154 s each on 8 vCPUs (AMD EPYC, Intel Xeon).", "r²SCAN single point of a reference in our DFT code, 2 runs (1 to 2 atoms): 3 to 11 s each on 8 vCPUs (AMD EPYC, Intel Xeon).", "G₀W₀ of the host in our DFT code (4 atoms): 6 s on 16 vCPUs (Intel Xeon).", "G₀W₀ of a doped supercell in our DFT code, 2 runs (104 atoms): 95 to 112 s each on 16 vCPUs (AMD EPYC)."]}